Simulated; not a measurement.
{"formula": "CaMgSi2O6", "space_group": "C2/c", "property": "a first look at the mean thermal expansion and, from orthorhombic up, each axis's", "method": {"name": "quasi-harmonic phonons in a learned potential, starting from the crystal as relaxed in r²SCAN", "program": "the learned potential PET-OMat", "settings": {"potential": "PET-OMat"}, "run_in": "PET-OMat", "by_quantity": ["bulk modulus: PET-OMat, Reuss's bound at 300 K, on a structure that the potential relaxed and DFT didn't", "Grüneisen parameter: PET-OMat, quasi-harmonic to first order, on a structure that the potential relaxed and DFT didn't, at 300 K", "heat capacity: PET-OMat, quasi-harmonic to first order, at constant pressure, on a structure that the potential relaxed and DFT didn't, at 300 K", "linear thermal expansion: PET-OMat, quasi-harmonic to first order, on a structure that the potential relaxed and DFT didn't, at 300 K; a mean over directions", "mean linear thermal expansion: PET-OMat, quasi-harmonic to first order, on a structure that the potential relaxed and DFT didn't; a mean over directions"], "in_general": "The potential, not DFT, relaxes the crystal, whose phonons are calculated with it pulled and pushed. Grüneisen's relation gives the expansion, at the volume of 0 K. A potential's phonons can change erratically with strain. Which axis expands most is often wrong. The potential gives the forces and stresses. Our own scripts relax the crystal and take its compliance and force constants by finite differences, phonopy interpolates those, and the scripts sum over the modes.", "caveats": ["This first-order formula was chosen here over the full quasi-harmonic one because it matched measured expansions better, and this crystal may have been among those compared."]}, "structure": {"cell": {"a": 9.759, "b": 8.907, "c": 5.26, "beta": 105.99}, "sites": [["Ca", "4e", 0, 0.1993, 0.25], ["Mg", "4e", 0, 0.5913, 0.25], ["Si", "8f", 0.2136, 0.0935, 0.7691], ["O", "8f", 0.1156, 0.4123, 0.1425], ["O", "8f", 0.1382, 0.2505, 0.6799], ["O", "8f", 0.1494, 0.0174, 0.0028]], "relaxed_in": "r²SCAN", "starting_structure": "a measured one from the Crystallography Open Database"}, "values": {"mean_linear_thermal_expansion_at_300_K_by_a_learned_potential_in_10⁻⁶/K": 8.4, "mean_linear_thermal_expansion_from_300_to_1000_K_by_a_learned_potential_in_10⁻⁶/K": 10.0, "mean_Grüneisen_parameter_at_300_K_by_a_learned_potential": 0.89, "thermal_pressure_coefficient_at_300_K_by_a_learned_potential_in_MPa/K": 2.19, "Reuss_bulk_modulus_at_300_K_by_a_learned_potential_in_GPa": "85.0 (and 92.2 at 0 K without vibrations)", "heat_capacity_at_constant_pressure_at_300_K_by_a_learned_potential_in_J/(K·mol_of_atoms)": 17.2, "thermal_expansion_along_a_at_300_K_by_a_learned_potential_in_10⁻⁶/K": null, "thermal_expansion_along_b_at_300_K_by_a_learned_potential_in_10⁻⁶/K": null, "thermal_expansion_along_c_at_300_K_by_a_learned_potential_in_10⁻⁶/K": null}, "notes_on_the_results": {"notes": ["Thermal expansion, quasi-harmonic to first order, in the learned potential PET-OMat, which learned PBE. The potential itself relaxed the crystal, to 11.43 Å³ per atom, and every value here is for that structure, which DFT didn't relax. The phonons are on a dense mesh, with the crystal pulled and pushed a little. This tool gives the axes only where the symmetry is clearly orthorhombic or higher. It leaves out electrons, spins, defects, melting and other changes of phase, and any anharmonicity beyond the modes' shift with strain.", "At 300 K the mean linear coefficient is 8.4 × 10⁻⁶/K. The mean coefficient is 3.5 at 100 K, 6.8 at 200 K, 9.2 at 400 K, 9.7 at 500 K, 10.3 at 700 K, 10.6 at 1000 K and 10.8 at 1300 K, and averages 10.0 from 300 to 1000 K. The modes and the stiffness are kept as at 0 K, so a real crystal's coefficient usually rises further when hot.", "At 300 K the coefficient is the mean Grüneisen parameter, 0.89, times the heat capacity, 2.46 J/(K cm³), over three times the bulk modulus, 87.4 GPa by Reuss's bound, all at the volume that zero-point motion gives at 0 K. The first two multiply to the thermal pressure coefficient, by which the pressure rises at fixed volume: 2.19 MPa/K.", "The lowest third of the modes, at 195 cm⁻¹ on average and with 49% of their kinetic energy on O, have a Grüneisen parameter of 1.08, and add 4.6 × 10⁻⁶/K to the mean coefficient. For the middle third (375 cm⁻¹, 65% on O) those are 0.85 and 3.0, and for the highest (792 cm⁻¹, 66% on O) 0.48 and 0.8.", "Zero-point motion changes the static crystal's volume by +0.86%, and warming to 300 K by a further +0.43%. That takes the bulk modulus from the static crystal's 92.2 GPa to 85.0. The heat capacity at 300 K is 17.1 J/(K·mol of atoms) at constant volume, and 17.2 at constant pressure."]}, "run_times": {"this_calculation": ["The learned potential PET-OMat, relaxation (20 atoms): 13 s on 4 vCPUs (AMD EPYC).", "The learned potential PET-OMat, relaxation, and quasi-harmonic phonons in supercells (20-atom unit cell): 1.8 min on 4 vCPUs (AMD EPYC).", "Together these used 8.1 vCPU-minutes."]}}